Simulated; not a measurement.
{"material": "amorphous Sb₃₂Te₆₂Se₆", "family": "selector and phase-change alloys", "design": {"base": "Te", "second": "Se", "second_percent": 6, "third": "Sb", "third_percent": 32, "fourth": null, "fourth_percent": 0}, "nominal_atomic_percent": {"Sb": 32.0, "Se": 6.0, "Te": 62.0}, "method": "One cell of this glass, which learned potentials quenched from the melt and DFT then relaxed. One cell's values scatter about the glass's. The melts were cooled under a load, which was chosen to bring six trial glasses near their measured densities. So fast a quench leaves more disorder than a real glass has, and the composition may really crystallise or unmix. VASP then calculated the cells in r²SCAN+rVV10 at one k-point, without spin. A cell counts as relaxed if no force is over 0.15 eV/Å. A learned potential proposes how the ions follow a strain or a field, and directions in which it slides are pinned. That can leave one cell's modulus a fifth too high. The moduli are Voigt's averages, an upper bound. Neighbours are counted within 0.4 Å of the sum of their covalent radii but not across four-membered rings, and their means are over the atoms. The mean bond length averages each kind of bond's median. The formation energy is from the elements' crystals and molecules, whose runs had their own cutoff and k-meshes, with no correction. The electrons' responses are plain r²SCAN's. The spectrum is of independent electrons on a finer mesh, with the empty bands raised by HSE06's shift. Tauc's line is fitted where α is 100,000 to 400,000 per cm. The index is at 1550 nm, from that spectrum alone. The index leaves out the defects' absorption, below the Tauc gap or under 0.25 eV in r²SCAN. A nearly gapless cell's index can be a fifth from the others'.", "check_against_measurements": {"summary": "Against measurements on chalcogenide films and glasses, this method's mean error, and its root-mean-square error in a change, were: density 3% low and 4% (32 cases, and 1 with no value); Young's modulus 14% low and 20% (32 cases); index 7% high and 11% (18 cases); dielectric constant κ 4% high and 24% (8 cases, and 2 with no value); Tauc gap 22% low and 29% (27 cases). Over amorphous materials of all sorts, they were 1% high and 2% for 50 bond lengths, and 1% high and 13% for 53 coordination numbers. Between like materials the Tauc gap did no better than predicting no change. There were too few cases to judge dielectric constant κ. No formation energy or thermal conductivity was compared.", "properties": {"density": {"bar": "met", "least_change_taken_as_resolved": "10%"}, "Young's modulus": {"bar": "missed, with an error in a change of 20%, against a bar of 13% and 44% for predicting no change", "least_change_taken_as_resolved": "22%"}, "refractive index": {"bar": "missed, with an error in a change of 11%, against a bar of 3.5% and 22% for predicting no change", "least_change_taken_as_resolved": "13%"}, "mean bond length": {"bar": "missed, with an error in a change of 2.7% among films, against a bar of 2% and 22% for predicting no change", "least_change_taken_as_resolved": "4%"}, "mean coordination number": {"bar": "missed, with an error in a change of 13% (15% among films), against a bar of 10% and 69% for predicting no change", "least_change_taken_as_resolved": "17%"}}, "failed": {"Tauc gap, between like materials": "an error in a change of 29%, against a bar of 9% and 24% for predicting no change"}}, "atoms_in_the_cell": {"Sb": 32, "Se": 6, "Te": 62}, "density_g_per_cm3": 5.787, "youngs_modulus_gpa": 18.72, "mean_coordination": 2.52, "mean_bond_length_angstrom": 2.863, "formation_energy_ev_per_atom": 0.003, "refractive_index": 4.909, "tauc_gap_ev": 0.694, "bulk_modulus_gpa": 16.265, "shear_modulus_gpa": 7.155, "hse06_gap_between_levels_at_gamma_ev": 0.853, "failures": ["It gave no response to a field. Its Born charges missed their sum rule by over 0.1 e an atom, as a stalled run's can, and it is left out."], "structure_from_the_learned_potential": {"cubic_cell_side_angstrom": 14.982, "positions_angstrom": {"Sb": [[3.924, 10.81, 6.086], [4.085, 10.319, 14.065], [5.82, 11.191, 10.392], [11.829, 0.221, 2.287], [10.025, 4.867, 2.933], [12.406, 11.429, 3.647], [7.765, 14.334, 10.26], [6.907, 0.486, 6.51], [13.699, 6.186, 2.783], [13.023, 7.886, 8.158], [8.513, 7.103, 5.543], [1.622, 5.708, 10.274], [10.237, 8.759, 2.165], [9.045, 9.826, 8.671], [2.596, 4.794, 1.535], [0.524, 0.754, 9.521], [6.698, 7.543, 12.257], [7.441, 13.369, 3.585], [11.623, 4.948, 6.186], [14.647, 4.078, 8.915], [9.149, 13.994, 14.076], [5.139, 6.9, 8.498], [10.766, 13.362, 7.168], [2.809, 13.214, 11.775], [11.309, 1.157, 10.67], [6.934, 3.976, 14.836], [0.079, 8.388, 13.994], [14.317, 0.222, 13.963], [1.424, 10.379, 9.438], [14.577, 11.833, 7.594], [2.023, 8.863, 2.365], [5.669, 2.391, 3.26]], "Se": [[14.609, 8.295, 10.117], [8.915, 0.207, 4.857], [14.418, 8.791, 1.557], [9.451, 7.157, 8.301], [9.09, 4.335, 5.506], [11.361, 7.258, 5.021]], "Te": [[10.91, 7.826, 11.995], [7.844, 12.602, 7.866], [10.286, 12.787, 2.235], [4.974, 9.048, 3.938], [2.603, 12.777, 2.421], [12.685, 3.553, 3.973], [12.506, 5.535, 12.457], [1.487, 11.314, 4.555], [5.623, 12.628, 13.05], [11.212, 0.941, 14.534], [8.662, 6.065, 13.938], [8.984, 1.609, 9.059], [14.916, 13.438, 11.022], [12.781, 0.828, 8.296], [12.762, 9.865, 12.523], [7.209, 0.765, 12.883], [2.719, 2.292, 3.048], [5.31, 0.684, 9.167], [11.709, 11.293, 14.76], [11.59, 6.556, 0.816], [0.125, 1.376, 5.625], [5.436, 6.486, 5.69], [2.55, 8.685, 7.389], [8.045, 7.001, 2.597], [0.849, 11.031, 13.566], [1.705, 4.029, 12.557], [14.695, 5.987, 6.814], [14.137, 9.539, 5.997], [1.941, 3.434, 5.606], [4.968, 11.359, 2.035], [4.117, 9.111, 11.387], [14.286, 2.587, 12.117], [8.663, 2.653, 1.84], [3.391, 0.92, 11.173], [2.248, 14.608, 14.485], [13.007, 13.693, 5.216], [3.624, 1.981, 0.041], [2.831, 7.511, 14.877], [6.286, 9.473, 7.935], [10.543, 13.509, 11.397], [10.621, 10.699, 5.783], [5.861, 3.109, 5.962], [5.472, 5.092, 2.325], [1.863, 6.428, 3.82], [3.49, 12.496, 8.895], [14.205, 13.742, 1.681], [12.085, 4.925, 9.783], [3.495, 4.034, 8.823], [1.789, 14.654, 7.153], [14.512, 1.835, 1.372], [6.311, 8.644, 14.865], [8.182, 10.103, 4.603], [4.666, 5.452, 12.876], [9.079, 10.051, 14.892], [4.978, 14.238, 4.875], [7.585, 5.61, 9.479], [14.681, 4.674, 0.568], [6.924, 14.648, 1.162], [8.501, 10.109, 11.457], [8.529, 3.231, 12.479], [5.611, 3.754, 10.831], [12.13, 11.587, 9.051]]}}, "structure_relaxed_by_dft": {"cubic_cell_side_angstrom": 15.217, "positions_angstrom": {"Sb": [[3.873, 10.779, 6.143], [4.277, 10.473, 14.229], [6.042, 11.288, 10.457], [11.872, 0.297, 2.401], [10.169, 4.741, 2.451], [12.482, 11.707, 3.902], [7.734, 14.699, 10.49], [7.009, 0.45, 6.668], [13.953, 6.502, 2.668], [13.145, 8.106, 8.19], [8.805, 7.195, 5.481], [1.615, 5.815, 10.567], [10.37, 9.048, 2.149], [9.249, 9.776, 8.852], [2.547, 4.961, 1.546], [0.815, 0.81, 9.662], [6.829, 7.633, 12.515], [7.36, 13.429, 3.663], [11.797, 5.025, 6.088], [14.868, 4.214, 9.091], [9.573, 14.276, 14.154], [5.224, 7.177, 8.513], [11.25, 13.745, 7.516], [2.868, 13.317, 11.759], [11.529, 1.166, 10.902], [6.497, 3.517, 0.089], [0.24, 8.663, 14.183], [14.568, 0.347, 14.141], [1.39, 10.281, 9.615], [14.937, 11.962, 7.853], [2.185, 8.995, 2.405], [5.404, 2.34, 3.491]], "Se": [[14.735, 8.433, 10.207], [8.923, 15.119, 4.902], [14.76, 9.065, 1.473], [9.625, 7.214, 8.432], [9.342, 4.43, 5.101], [11.537, 7.462, 5.202]], "Te": [[11.227, 8.043, 12.316], [7.946, 12.944, 8.265], [10.412, 13.067, 2.351], [5.051, 8.961, 4.149], [2.591, 13.029, 2.478], [12.897, 3.853, 3.769], [12.643, 5.636, 12.653], [1.537, 11.424, 4.541], [5.786, 12.853, 13.001], [11.412, 1.084, 14.889], [8.704, 5.17, 14.585], [9.16, 1.767, 9.437], [0.033, 13.674, 10.99], [12.992, 0.825, 8.505], [12.957, 10.174, 12.892], [7.572, 1.109, 13.294], [2.426, 2.569, 3.199], [5.379, 0.813, 9.276], [11.821, 11.544, 15.103], [11.73, 6.766, 0.795], [0.246, 1.308, 5.903], [5.515, 6.523, 5.646], [2.466, 8.689, 7.461], [8.343, 7.077, 2.577], [1.293, 11.242, 13.849], [1.791, 4.058, 12.811], [14.774, 6.082, 6.924], [14.318, 9.77, 6.113], [1.752, 3.618, 5.797], [4.852, 11.596, 1.766], [4.503, 8.943, 11.449], [14.604, 2.61, 12.251], [8.179, 1.956, 1.941], [3.437, 0.862, 11.339], [2.239, 14.885, 14.639], [13.201, 13.996, 5.413], [3.456, 2.017, 0.219], [3.035, 7.785, 15.092], [6.55, 9.636, 7.885], [10.742, 13.738, 11.592], [10.721, 10.967, 5.999], [5.901, 3.119, 6.114], [5.664, 5.028, 2.394], [1.8, 6.562, 3.826], [3.666, 12.507, 9.065], [14.41, 14.35, 1.882], [12.3, 5.052, 9.971], [3.455, 4.206, 8.98], [2.017, 14.884, 7.323], [14.692, 1.99, 1.241], [6.549, 8.701, 15.185], [8.476, 10.2, 4.555], [4.731, 5.503, 13.118], [9.09, 10.272, 15.149], [5.039, 14.453, 5.067], [7.62, 5.8, 9.559], [14.999, 5.062, 0.469], [6.825, 14.805, 1.215], [8.656, 10.066, 11.623], [8.846, 3.385, 12.325], [5.543, 3.92, 10.927], [12.434, 11.731, 9.182]]}}, "run_times": ["melt and quench on a learned NEP in LAMMPS, and an anneal on PET-MAD-S 1.6, 6 runs (100 atoms): 766 to 1,105 s each on 4 vCPUs (AMD EPYC, Intel Xeon).", "r²SCAN+rVV10 relaxation in VASP, 6 runs (100 atoms): 1,106 to 3,350 s each on 16 vCPUs (AMD EPYC, Intel Xeon).", "r²SCAN response to a field in VASP, 2 runs (100 atoms): 3,047 to 8,317 s each on 16 vCPUs (AMD EPYC, Intel Xeon).", "r²SCAN+rVV10 elastic constants in VASP, 6 runs (100 atoms): 1,031 to 2,066 s each on 16 vCPUs (AMD EPYC, Intel Xeon).", "HSE06 levels in VASP, 4 runs (100 atoms): 198 to 553 s each on 16 vCPUs (AMD EPYC, Intel Xeon).", "r²SCAN optical spectrum in VASP, 4 runs (100 atoms): 492 to 1,259 s each on 16 vCPUs (AMD EPYC, Intel Xeon).", "r²SCAN response to a field in VASP, with no result, 2 runs: 157 to 9,596 s each on 16 vCPUs (AMD EPYC)."]}